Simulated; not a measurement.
{"material": "amorphous Fe₆₇Nb₂₀B₁₃", "nominal_atomic_percent": {"B": 13.0, "Fe": 67.0, "Nb": 20.0}, "how_its_cells_were_made": "The learned potential PET-OMat-S 1.0 cooled 4 melts of about 100 atoms (starting temperature 3000 to 3200 K) at 82 to 87 K/ps, with its pressure corrected to DFT's, to 45% of their starting temperature, and then to 300 K in a few ps. VASP, in r²SCAN at one k-point, with collinear spin from a ferromagnetic start, then relaxed each glass's atoms and volume at 0 K. So fast a quench leaves more disorder than a real glass has, and the composition may really crystallise or unmix.", "cell": "Number 3 of 4. One cell's values scatter about the glass's.", "atoms_in_the_cell": {"B": 13, "Fe": 65, "Nb": 19}, "structure": {"method": "A learned potential's quench, relaxed in r²SCAN by VASP.", "cubic_cell_side_angstrom": 10.56, "positions_angstrom": {"B": [[2.89, 6.72, 5.12], [9.03, 4.83, 1.61], [7.69, 1.43, 5.74], [7.88, 10.09, 10.55], [4.96, 2.38, 7.38], [2.14, 6.39, 9.8], [7.1, 1.16, 2.25], [0.43, 4.14, 4.81], [5.65, 3.67, 3.78], [0.02, 1.75, 1.36], [2.88, 9.84, 6.33], [9.99, 8.51, 7.02], [7.14, 4.35, 4.69]], "Fe": [[3.85, 7.29, 3.32], [5.18, 9.29, 3.7], [6.12, 2.95, 1.76], [8.97, 0.4, 1.68], [2.39, 9.05, 4.31], [6.22, 2.98, 5.77], [6.8, 1.41, 0.08], [1.77, 2.61, 4.0], [7.59, 2.52, 3.81], [9.3, 6.68, 2.72], [3.53, 9.21, 8.14], [7.91, 6.14, 5.11], [1.84, 0.68, 5.42], [2.86, 5.03, 3.5], [1.77, 8.44, 10.14], [2.27, 4.73, 5.86], [4.11, 8.23, 5.88], [5.02, 1.03, 8.9], [3.41, 0.64, 3.59], [3.16, 3.32, 8.24], [5.5, 7.57, 1.41], [5.65, 3.41, 9.3], [3.03, 0.16, 10.0], [5.6, 1.44, 3.81], [8.68, 2.78, 1.76], [9.51, 1.17, 7.04], [7.23, 2.25, 7.84], [7.28, 0.05, 8.65], [2.8, 6.57, 1.28], [3.85, 5.21, 9.49], [3.08, 1.07, 7.46], [9.22, 9.25, 8.84], [7.16, 7.64, 3.25], [8.8, 3.33, 5.9], [1.05, 0.15, 2.97], [5.3, 9.73, 10.29], [10.42, 9.96, 5.37], [4.17, 7.58, 9.89], [1.17, 8.17, 2.09], [6.17, 5.75, 9.61], [7.76, 6.42, 0.93], [9.0, 5.9, 9.26], [9.47, 3.55, 8.28], [5.4, 6.83, 7.59], [1.04, 4.86, 8.74], [5.83, 9.07, 7.79], [4.87, 0.82, 1.57], [3.95, 2.6, 0.11], [9.2, 7.98, 5.14], [3.83, 2.96, 2.64], [2.28, 1.57, 1.49], [10.15, 3.75, 10.52], [6.57, 8.2, 5.59], [0.75, 10.4, 0.56], [9.19, 4.52, 3.84], [9.87, 9.13, 3.15], [4.89, 4.51, 7.25], [2.24, 4.33, 0.36], [6.7, 9.67, 1.71], [8.16, 7.5, 7.39], [0.33, 7.33, 8.58], [7.15, 4.99, 2.69], [8.13, 9.88, 6.58], [1.35, 8.2, 6.28], [7.77, 3.95, 10.3]], "Nb": [[7.35, 4.9, 7.43], [2.8, 6.5, 7.5], [7.7, 10.23, 4.1], [0.91, 2.76, 6.69], [4.88, 5.08, 1.45], [9.27, 1.34, 9.82], [9.43, 8.56, 0.67], [7.03, 8.02, 9.7], [5.38, 0.29, 6.14], [5.13, 5.72, 4.99], [10.0, 1.76, 4.12], [3.31, 9.35, 1.63], [3.8, 2.79, 5.33], [0.25, 6.18, 0.61], [0.94, 10.19, 8.05], [0.63, 3.95, 2.31], [0.85, 6.57, 4.08], [1.35, 2.16, 9.63], [10.23, 5.66, 6.59]]}}, "density": {"method": "The volume that VASP's r²SCAN gave after the learned potential's quench.", "known_error": "Against 31 measured amorphous metals it was 3% high on average, and its root-mean-square error in a change was 9%.", "g_per_cm3": 7.81}}